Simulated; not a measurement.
{"material": "Li on GaN(10-10)", "family": "contacts to nitride semiconductors", "design": {"semiconductor": "GaN", "face": "(10-10)", "contact": "Li"}, "name": "Li on GaN(10-10)", "semiconductor": "GaN", "semiconductor_face": "(10-10)", "contact": "Li", "contact_structure": "bcc", "contact_space_group": "Im-3m", "spin": "none, so any magnetic order is left out", "terminating_element": null, "segregated_element": null, "method": "Periodic cells of alternating semiconductor and contact, each with two interfaces and its own orientation of the contact, which takes the strain. The learned potential PET-MAD chose each cell's endings and arrangement. Our DFT code then relaxed all but the semiconductor's middle in r²SCAN (PAW, 480 eV). A barrier joins r²SCAN's Fermi level to the bulk's HSE06 band edges through the electrostatic potential in that middle, with spin–orbit coupling in the valence edge. It and the interface energy are means of the cell's two interfaces. The interface energy is against the bulk semiconductor and the strained contact, whose strain energy is the learned potential's, at the chemical potentials given, which are in the middle of any range that is left free, and against the pure element for any added atoms. That with no reservoir has each cell at the potentials that favour it least, of those that the two crystals allow. A relaxation has settled once its forces are under 0.12 eV/Å and the next step promises under 0.03 eV, or once they are under 0.35 eV/Å and two steps have gained under 0.03 eV.", "check_against_measurements": {"summary": "This method failed its comparison with measurements on such contacts. Against published electron barriers of 13 contacts on GaN and AlN, it was 1.16 eV off (root mean square), though studies of n-type and p-type layers differ by more than that among themselves. Within one study, the difference between two contacts was 1.00 eV off, which is worse than the 0.42 eV of predicting none. AlGaN₂, BN, most compounds and interface energies are unchecked. That comparison came before the search was made to favour stoichiometric faces, and a rerun of most of its cases was still worse than predicting none. The calculated gaps of GaN and AlN are 3.15 and 5.61 eV, against a measured 3.43 (Liu et al., MRS Proceedings) and 6.02 (Physical Review B 82, 075208, 2010). So these values are this method's, and aren't known to be a real contact's.", "properties": {}}, "notes": ["every interface is clean and at 0 K; the search lets the outer 3 to 4 Å of each crystal mix, which for a reactive metal can take up most or all of the contact, as that may be only 11 Å thick", "the search is short and can miss the lowest arrangement, and the barriers have no image lowering or band bending", "the k-mesh is shifted to leave out the zone's centre, so states at a band's very edge aren't sampled; a negative barrier means that the Fermi level lies in the band, and its size is rough", "VASP supplied the band edges' small steps from the k-mesh to the true extrema, and the spin–orbit shift", "in choosing the cells, any more or less N than a stoichiometric face has was priced at whichever end of the semiconductor's range of chemical potentials favours it least"], "caution": "Some of these results are doubtful; see the notes after them.", "electron_barrier_eV": 0.91, "hole_barrier_eV": 2.25, "hse06_band_gap_eV": 3.15, "interface_energy_J_per_m2": -0.13, "interface_energy_with_no_reservoir_J_per_m2": -0.0, "values_are": "means over the cells", "cells_without_a_result": 0, "barrier_standard_error_eV": 0.17, "barrier_standard_error_is": "from the difference between a cell's two interfaces", "chemical_potentials_against_the_elements_eV": {"Ga": -0.65, "N": -0.65, "Li": 0.0}, "cells": [{"contact_face": "(211)", "contact_strains_percent": [5.9, 5.7], "area_angstrom2": 33.1, "formula": "Ga31Li18N33", "electron_barrier_eV": 0.85, "hole_barrier_eV": 2.31, "interface_energy_J_per_m2": -0.47, "k_mesh": [6, 6, 1], "largest_force_eV_per_angstrom": 0.064, "relaxation_settled": true, "thickest_mixed_layer_angstrom": 4.1, "contact_atoms": 18, "contact_atoms_over_3.6_angstrom_from_the_semiconductors": 0, "structure_from_the_learned_potential": {"lattice_angstrom": [[3.188, 5.194, 0.0], [-3.188, 5.194, 0.0], [-1.763, 0.542, 30.63]], "species": ["Ga", "Li", "Li", "Li", "Li", "Li", "N", "N", "Ga", "Li", "N", "N", "Ga", "Ga", "N", "N", "Ga", "Ga", "N", "N", "Ga", "Ga", "Ga", "N", "Ga", "N", "Ga", "N", "Ga", "N", "Ga", "N", "Ga", "N", "Ga", "N", "Ga", "N", "Ga", "N", "Ga", "N", "Ga", "N", "Ga", "N", "Ga", "N", "Ga", "N", "Ga", "N", "Ga", "N", "Ga", "Ga", "N", "N", "Ga", "N", "N", "Ga", "Li", "Ga", "N", "Ga", "N", "Ga", "N", "N", "Li", "Li", "Li", "Li", "N", "Li", "Li", "Li", "Li", "Li", "Li", "Li"], "cartesian_positions_angstrom": [[1.561, 5.064, -13.568], [-1.474, 5.09, -13.565], [1.594, 6.892, -11.757], [0.059, 3.704, -11.433], [-0.1, 8.871, -11.504], [-1.601, 6.371, -10.632], [-1.596, 3.027, -10.346], [1.592, 3.132, -10.133], [1.597, 5.036, -9.831], [-1.597, 4.634, -9.331], [-0.032, 5.767, -9.221], [0.031, 0.577, -9.216], [0.066, 7.695, -9.21], [-0.068, 2.501, -9.201], [0.022, 8.418, -7.391], [-0.023, 3.226, -7.387], [-0.002, 10.384, -7.324], [0.001, 5.192, -7.327], [-1.594, 5.836, -6.436], [1.594, 5.825, -6.429], [-1.594, 7.793, -6.46], [1.594, 7.784, -6.421], [1.594, 5.187, -4.58], [1.594, 3.233, -4.621], [-1.594, 5.197, -4.584], [-1.595, 3.241, -4.602], [0.0, 2.599, -3.682], [0.0, 0.642, -3.682], [0.0, 7.792, -3.682], [0.0, 5.836, -3.682], [0.0, 0.002, -1.841], [0.0, 8.433, -1.841], [0.0, 5.196, -1.841], [0.0, 3.239, -1.841], [1.594, 2.599, -0.92], [-1.594, 5.836, -0.92], [-1.594, 2.599, -0.92], [1.594, 5.836, -0.92], [-1.594, 5.196, 0.92], [-1.594, 3.239, 0.92], [1.594, 5.196, 0.92], [1.594, 3.239, 0.92], [0.0, 7.792, 1.841], [0.0, 5.836, 1.841], [0.0, 2.599, 1.841], [0.0, 0.642, 1.841], [0.0, 5.196, 3.682], [0.0, 3.239, 3.682], [0.0, 0.002, 3.682], [0.0, 8.433, 3.682], [-1.594, 2.591, 4.577], [1.594, 5.83, 4.616], [1.595, 2.604, 4.597], [-1.595, 5.843, 4.595], [-1.592, 5.206, 6.416], [1.596, 5.192, 6.456], [-1.597, 3.247, 6.416], [1.594, 3.232, 6.456], [-0.037, 2.611, 7.337], [-0.015, 5.83, 7.375], [0.021, 0.635, 7.378], [0.034, 7.8, 7.343], [-1.613, 7.194, 9.061], [-0.032, 5.11, 9.196], [0.025, 3.167, 9.226], [0.043, 10.28, 9.192], [-0.032, 8.335, 9.241], [-1.583, 2.536, 10.042], [1.609, 5.705, 10.139], [-1.591, 5.702, 10.234], [1.577, 3.765, 10.406], [-0.283, 6.876, 11.078], [0.22, 1.512, 11.156], [-1.544, 4.514, 11.75], [-1.651, 2.62, 12.05], [1.514, 5.85, 12.163], [0.169, 8.126, 13.417], [-0.301, 2.837, 13.433], [-1.623, 5.653, 14.684], [1.292, 5.363, 14.932], [1.612, 8.202, 16.4], [1.577, 2.89, 16.27]]}, "structure_relaxed_in_r2scan": {"lattice_angstrom": [[3.188, 5.194, 0.0], [-3.188, 5.194, 0.0], [-1.749, 0.558, 30.706]], "species": ["Ga", "Li", "Li", "Li", "Li", "Li", "N", "N", "Ga", "Li", "N", "N", "Ga", "Ga", "N", "N", "Ga", "Ga", "N", "N", "Ga", "Ga", "Ga", "N", "Ga", "N", "Ga", "N", "Ga", "N", "Ga", "N", "Ga", "N", "Ga", "N", "Ga", "N", "Ga", "N", "Ga", "N", "Ga", "N", "Ga", "N", "Ga", "N", "Ga", "N", "Ga", "N", "Ga", "N", "Ga", "Ga", "N", "N", "Ga", "N", "N", "Ga", "Li", "Ga", "N", "Ga", "N", "Ga", "N", "N", "Li", "Li", "Li", "Li", "N", "Li", "Li", "Li", "Li", "Li", "Li", "Li"], "cartesian_positions_angstrom": [[1.555, 5.06, -13.462], [-1.48, 5.112, -13.575], [1.609, 6.977, -11.783], [0.062, 3.731, -11.426], [-0.096, 8.898, -11.493], [-1.604, 6.416, -10.64], [-1.595, 3.058, -10.327], [1.593, 3.158, -10.123], [1.601, 5.101, -9.937], [-1.597, 4.674, -9.344], [-0.021, 5.791, -9.213], [0.024, 0.601, -9.204], [0.058, 7.719, -9.209], [-0.059, 2.526, -9.199], [0.021, 8.432, -7.368], [-0.021, 3.24, -7.364], [-0.01, 10.399, -7.346], [0.012, 5.207, -7.351], [-1.593, 5.842, -6.439], [1.594, 5.836, -6.42], [-1.594, 7.798, -6.462], [1.594, 7.793, -6.422], [1.594, 5.19, -4.59], [1.594, 3.236, -4.61], [-1.594, 5.201, -4.599], [-1.594, 3.245, -4.59], [0.0, 2.599, -3.682], [0.0, 0.642, -3.682], [0.0, 7.792, -3.682], [0.0, 5.836, -3.682], [0.0, 0.002, -1.841], [0.0, 8.433, -1.841], [0.0, 5.196, -1.841], [0.0, 3.239, -1.841], [1.594, 2.599, -0.92], [-1.594, 5.836, -0.92], [-1.594, 2.599, -0.92], [1.594, 5.836, -0.92], [-1.594, 5.196, 0.92], [-1.594, 3.239, 0.92], [1.594, 5.196, 0.92], [1.594, 3.239, 0.92], [0.0, 7.792, 1.841], [0.0, 5.836, 1.841], [0.0, 2.599, 1.841], [0.0, 0.642, 1.841], [0.0, 5.196, 3.682], [0.0, 3.239, 3.682], [0.0, 0.002, 3.682], [0.0, 8.433, 3.682], [-1.595, 2.59, 4.586], [1.594, 5.829, 4.609], [1.594, 2.603, 4.604], [-1.594, 5.842, 4.588], [-1.594, 5.205, 6.42], [1.596, 5.19, 6.46], [-1.598, 3.247, 6.413], [1.592, 3.232, 6.45], [-0.04, 2.612, 7.352], [-0.014, 5.831, 7.363], [0.018, 0.637, 7.365], [0.033, 7.802, 7.354], [-1.61, 7.211, 9.086], [-0.037, 5.112, 9.206], [0.017, 3.169, 9.218], [0.045, 10.286, 9.204], [-0.028, 8.343, 9.226], [-1.59, 2.54, 10.064], [1.606, 5.707, 10.135], [-1.593, 5.705, 10.226], [1.579, 3.776, 10.43], [-0.29, 6.846, 11.143], [0.232, 1.518, 11.189], [-1.517, 4.532, 11.796], [-1.636, 2.623, 12.033], [1.522, 5.85, 12.196], [0.201, 8.149, 13.404], [-0.308, 2.84, 13.43], [-1.623, 5.678, 14.709], [1.249, 5.392, 14.97], [1.64, 8.254, 16.402], [1.62, 2.918, 16.252]]}}, {"contact_face": "(100)", "contact_strains_percent": [5.7, -2.7], "area_angstrom2": 49.7, "formula": "Ga48Li32N48", "electron_barrier_eV": 1.01, "hole_barrier_eV": 2.14, "interface_energy_J_per_m2": -0.07, "rough_electron_barriers_at_the_semiconductors_upper_and_lower_faces_from_the_field_in_its_middle_eV": [1.44, 0.58], "k_mesh": [6, 4, 1], "largest_force_eV_per_angstrom": 0.073, "relaxation_settled": true, "thickest_mixed_layer_angstrom": 4.0, "contact_atoms": 32, "contact_atoms_over_3.6_angstrom_from_the_semiconductors": 4, "structure_from_the_learned_potential": {"lattice_angstrom": [[0.0, 5.194, 0.0], [-9.565, 0.0, 0.0], [-0.466, -1.646, 32.257]], "species": ["Ga", "Li", "Li", "Li", "Li", "Li", "Li", "N", "N", "N", "Ga", "Ga", "N", "N", "Ga", "Ga", "Li", "Ga", "N", "Ga", "Ga", "N", "N", "N", "Ga", "N", "N", "N", "Ga", "Ga", "Ga", "Ga", "N", "Ga", "N", "Ga", "N", "Ga", "N", "Ga", "N", "Ga", "N", "Ga", "N", "Ga", "N", "Ga", "N", "Ga", "N", "Ga", "N", "Ga", "N", "Ga", "N", "Ga", "N", "Ga", "N", "Ga", "N", "Ga", "N", "Ga", "N", "Ga", "N", "Ga", "N", "Ga", "N", "Ga", "N", "Ga", "N", "Ga", "N", "Ga", "Ga", "Ga", "N", "N", "N", "Ga", "Ga", "N", "Ga", "N", "N", "Li", "Ga", "Ga", "Li", "N", "Ga", "N", "N", "Ga", "N", "N", "N", "Li", "Ga", "Li", "Li", "Li", "Li", "Li", "Ga", "Li", "Li", "Li", "Li", "Li", "Li", "Li", "Li", "Li", "Li", "Li", "Li", "Li", "Li", "Li", "Li", "Li"], "cartesian_positions_angstrom": [[-9.553, 0.641, -12.509], [-2.038, 2.105, -11.72], [-7.523, 2.133, -11.773], [-9.568, 3.379, -11.499], [-3.462, 4.234, -10.967], [-6.109, 4.236, -11.005], [-4.784, 1.063, -10.297], [-4.786, 2.981, -10.28], [-1.577, 3.23, -10.173], [-7.992, 3.232, -10.183], [-1.454, 5.211, -10.153], [-8.105, 5.213, -10.146], [-6.408, 0.532, -9.29], [-3.157, 0.528, -9.292], [-3.114, 2.48, -9.204], [-6.455, 2.485, -9.211], [-4.79, 4.458, -8.98], [0.002, 2.602, -9.149], [0.001, 0.667, -9.078], [-3.118, 5.197, -7.365], [-6.449, 5.198, -7.364], [-3.201, 3.221, -7.404], [-6.366, 3.223, -7.407], [0.0, 3.247, -7.329], [-0.0, 5.191, -7.283], [-4.784, 0.611, -6.505], [-7.972, 0.651, -6.407], [-1.595, 0.65, -6.408], [-4.783, 2.576, -6.449], [-1.6, 2.604, -6.425], [-7.964, 2.605, -6.425], [-4.782, -0.002, -4.614], [-4.783, 3.23, -4.624], [-1.597, -0.001, -4.569], [-1.598, 3.241, -4.602], [-7.968, -0.001, -4.569], [-7.967, 3.242, -4.602], [-6.377, 2.599, -3.682], [-6.377, 0.642, -3.682], [-3.188, 2.599, -3.682], [-3.188, 0.642, -3.682], [0.0, 2.599, -3.682], [0.0, 0.642, -3.682], [-3.188, 0.002, -1.841], [-3.188, 3.239, -1.841], [0.0, 0.002, -1.841], [0.0, 3.239, -1.841], [-6.377, 0.002, -1.841], [-6.377, 3.239, -1.841], [-4.783, 2.599, -0.92], [-4.783, 0.642, -0.92], [-1.594, 2.599, -0.92], [-1.594, 0.642, -0.92], [-7.971, 2.599, -0.92], [-7.971, 0.642, -0.92], [-1.594, 0.002, 0.92], [-1.594, 3.239, 0.92], [-7.971, 0.002, 0.92], [-7.971, 3.239, 0.92], [-4.783, 0.002, 0.92], [-4.783, 3.239, 0.92], [-3.188, 2.599, 1.841], [-3.188, 0.642, 1.841], [0.0, 2.599, 1.841], [0.0, 0.642, 1.841], [-6.377, 2.599, 1.841], [-6.377, 0.642, 1.841], [0.0, 0.002, 3.682], [0.0, 3.239, 3.682], [-6.377, 0.002, 3.682], [-6.377, 3.239, 3.682], [-3.188, 0.002, 3.682], [-3.188, 3.239, 3.682], [-1.592, 2.598, 4.581], [-1.597, 0.644, 4.606], [-7.971, 2.602, 4.579], [-7.97, 0.648, 4.607], [-4.785, 2.595, 4.594], [-4.782, 0.638, 4.608], [-7.961, 5.216, 6.434], [-4.789, 5.181, 6.424], [-1.594, 5.199, 6.427], [-7.972, 3.257, 6.43], [-4.796, 3.22, 6.464], [-1.582, 3.241, 6.438], [-6.43, 2.595, 7.369], [-9.535, 2.625, 7.341], [-9.575, 0.659, 7.359], [-3.17, 2.613, 7.329], [-6.355, 0.621, 7.389], [-3.198, 0.622, 7.385], [-1.551, 1.953, 9.142], [-9.479, 5.141, 9.164], [-3.221, 4.98, 9.149], [-4.778, 1.882, 9.04], [-6.385, 3.111, 9.262], [-6.406, 5.051, 9.202], [-9.599, 3.203, 9.249], [-3.18, 3.06, 9.281], [-8.043, 2.554, 10.163], [-1.595, 0.343, 10.171], [-7.955, 0.606, 10.108], [-4.759, 0.367, 10.274], [-4.797, 3.608, 10.424], [-1.556, 3.707, 10.857], [-3.149, 1.557, 10.824], [-6.077, 1.584, 10.996], [-0.522, 1.231, 11.644], [-7.73, 4.859, 11.735], [-4.752, 5.209, 12.355], [-7.546, 2.529, 12.962], [-2.585, 2.905, 13.215], [-9.723, 3.818, 13.443], [-7.291, 0.156, 14.23], [-5.195, 2.561, 13.995], [-2.424, 0.288, 14.528], [-2.952, 2.837, 15.994], [-9.546, 1.505, 14.969], [-7.328, 2.991, 15.666], [-4.929, 0.002, 15.589], [-5.213, 3.163, 17.984], [-3.13, 0.483, 17.675], [-9.994, 4.076, 16.799], [-7.113, 0.613, 17.44], [-7.883, 3.318, 18.779], [-5.236, 0.759, 19.865], [-2.579, 3.214, 18.952], [-9.968, 1.398, 18.106]]}, "structure_relaxed_in_r2scan": {"lattice_angstrom": [[0.0, 5.194, 0.0], [-9.565, 0.0, 0.0], [-0.503, -1.611, 32.298]], "species": ["Ga", "Li", "Li", "Li", "Li", "Li", "Li", "N", "N", "N", "Ga", "Ga", "N", "N", "Ga", "Ga", "Li", "Ga", "N", "Ga", "Ga", "N", "N", "N", "Ga", "N", "N", "N", "Ga", "Ga", "Ga", "Ga", "N", "Ga", "N", "Ga", "N", "Ga", "N", "Ga", "N", "Ga", "N", "Ga", "N", "Ga", "N", "Ga", "N", "Ga", "N", "Ga", "N", "Ga", "N", "Ga", "N", "Ga", "N", "Ga", "N", "Ga", "N", "Ga", "N", "Ga", "N", "Ga", "N", "Ga", "N", "Ga", "N", "Ga", "N", "Ga", "N", "Ga", "N", "Ga", "Ga", "Ga", "N", "N", "N", "Ga", "Ga", "N", "Ga", "N", "N", "Li", "Ga", "Ga", "Li", "N", "Ga", "N", "N", "Ga", "N", "N", "N", "Li", "Ga", "Li", "Li", "Li", "Li", "Li", "Ga", "Li", "Li", "Li", "Li", "Li", "Li", "Li", "Li", "Li", "Li", "Li", "Li", "Li", "Li", "Li", "Li", "Li"], "cartesian_positions_angstrom": [[-9.546, 0.64, -12.486], [-2.004, 2.097, -11.746], [-7.528, 2.122, -11.784], [-9.548, 3.42, -11.496], [-3.457, 4.221, -11.011], [-6.128, 4.201, -11.057], [-4.793, 1.099, -10.38], [-4.784, 3.024, -10.26], [-1.578, 3.234, -10.16], [-7.985, 3.242, -10.164], [-1.465, 5.223, -10.164], [-8.094, 5.236, -10.163], [-6.406, 0.559, -9.274], [-3.164, 0.55, -9.281], [-3.127, 2.5, -9.214], [-6.441, 2.508, -9.215], [-4.791, 4.529, -9.028], [0.003, 2.606, -9.158], [-0.001, 0.67, -9.075], [-3.121, 5.208, -7.382], [-6.447, 5.211, -7.379], [-3.198, 3.231, -7.388], [-6.368, 3.235, -7.387], [0.0, 3.251, -7.319], [-0.001, 5.196, -7.297], [-4.783, 0.622, -6.492], [-7.972, 0.656, -6.403], [-1.597, 0.654, -6.405], [-4.783, 2.584, -6.453], [-1.6, 2.607, -6.431], [-7.965, 2.608, -6.43], [-4.783, -0.0, -4.623], [-4.783, 3.233, -4.614], [-1.598, 0.001, -4.579], [-1.597, 3.243, -4.596], [-7.967, 0.001, -4.578], [-7.968, 3.243, -4.595], [-6.377, 2.599, -3.682], [-6.377, 0.642, -3.682], [-3.188, 2.599, -3.682], [-3.188, 0.642, -3.682], [0.0, 2.599, -3.682], [0.0, 0.642, -3.682], [-3.188, 0.002, -1.841], [-3.188, 3.239, -1.841], [0.0, 0.002, -1.841], [0.0, 3.239, -1.841], [-6.377, 0.002, -1.841], [-6.377, 3.239, -1.841], [-4.783, 2.599, -0.92], [-4.783, 0.642, -0.92], [-1.594, 2.599, -0.92], [-1.594, 0.642, -0.92], [-7.971, 2.599, -0.92], [-7.971, 0.642, -0.92], [-1.594, 0.002, 0.92], [-1.594, 3.239, 0.92], [-7.971, 0.002, 0.92], [-7.971, 3.239, 0.92], [-4.783, 0.002, 0.92], [-4.783, 3.239, 0.92], [-3.188, 2.599, 1.841], [-3.188, 0.642, 1.841], [0.0, 2.599, 1.841], [0.0, 0.642, 1.841], [-6.377, 2.599, 1.841], [-6.377, 0.642, 1.841], [0.0, 0.002, 3.682], [0.0, 3.239, 3.682], [-6.377, 0.002, 3.682], [-6.377, 3.239, 3.682], [-3.188, 0.002, 3.682], [-3.188, 3.239, 3.682], [-1.594, 2.598, 4.609], [-1.597, 0.641, 4.605], [-7.975, 2.598, 4.58], [-7.972, 0.646, 4.596], [-4.779, 2.592, 4.597], [-4.779, 0.637, 4.596], [-7.983, 5.21, 6.448], [-4.765, 5.178, 6.444], [-1.604, 5.199, 6.461], [-7.988, 3.257, 6.388], [-4.774, 3.224, 6.418], [-1.587, 3.24, 6.44], [-6.415, 2.625, 7.289], [-9.546, 2.613, 7.367], [-9.581, 0.652, 7.376], [-3.164, 2.606, 7.389], [-6.358, 0.651, 7.35], [-3.196, 0.615, 7.42], [-1.56, 2.456, 9.572], [-9.568, 5.159, 9.229], [-3.168, 4.988, 9.262], [-4.837, 1.896, 9.032], [-6.352, 3.192, 9.127], [-6.418, 5.11, 9.175], [-9.489, 3.253, 9.18], [-3.294, 3.104, 9.235], [-7.917, 2.592, 9.986], [-1.596, 0.554, 10.302], [-7.965, 0.649, 10.126], [-4.797, 0.41, 10.293], [-4.889, 3.617, 10.359], [-1.705, 4.874, 12.044], [-3.29, 1.735, 10.768], [-6.278, 1.27, 11.245], [-0.155, 1.704, 11.416], [-8.23, 4.745, 11.675], [-4.505, 5.182, 12.286], [-7.603, 2.668, 13.03], [-2.292, 2.541, 13.254], [-9.631, 3.999, 13.935], [-7.184, 0.213, 14.108], [-5.134, 2.624, 13.95], [-2.542, -0.017, 14.483], [-2.99, 2.669, 16.069], [-9.607, 1.443, 14.979], [-7.321, 3.01, 15.71], [-4.994, 0.152, 15.673], [-5.227, 3.189, 17.963], [-3.024, 0.365, 17.677], [-10.01, 4.016, 16.942], [-7.224, 0.63, 17.43], [-7.903, 3.34, 18.856], [-5.254, 0.89, 19.774], [-2.545, 3.122, 19.052], [-9.937, 1.393, 18.146]]}}, {"contact_face": "(110)", "contact_strains_percent": [1.8, -4.9], "area_angstrom2": 66.2, "formula": "Ga64Li49N65", "electron_barrier_eV": 0.87, "hole_barrier_eV": 2.29, "interface_energy_J_per_m2": 0.13, "rough_electron_barriers_at_the_semiconductors_upper_and_lower_faces_from_the_field_in_its_middle_eV": [1.12, 0.61], "k_mesh": [4, 4, 1], "largest_force_eV_per_angstrom": 0.089, "relaxation_settled": true, "thickest_mixed_layer_angstrom": 3.3, "contact_atoms": 49, "contact_atoms_over_3.6_angstrom_from_the_semiconductors": 21, "structure_from_the_learned_potential": {"lattice_angstrom": [[3.188, 5.194, 0.0], [-9.565, 5.194, 0.0], [-1.076, -5.543, 36.232]], "species": ["Li", "Li", "Li", "Li", "Li", "Li", "Li", "Li", "Ga", "N", "Li", "Li", "Li", "Li", "Li", "Li", "Li", "N", "Ga", "N", "N", "Ga", "N", "Ga", "N", "N", "Li", "N", "Ga", "Ga", "Ga", "Ga", "N", "Ga", "N", "Ga", "N", "N", "N", "Ga", "Ga", "N", "N", "N", "Ga", "N", "Ga", "Ga", "Ga", "Ga", "N", "Ga", "N", "Ga", "N", "Ga", "N", "Ga", "N", "Ga", "N", "Ga", "N", "Ga", "N", "Ga", "N", "Ga", "N", "Ga", "N", "Ga", "N", "Ga", "N", "Ga", "N", "Ga", "N", "Ga", "N", "Ga", "N", "Ga", "N", "Ga", "N", "Ga", "N", "Ga", "N", "Ga", "N", "Ga", "N", "Ga", "N", "Ga", "N", "Ga", "N", "Ga", "N", "Ga", "N", "Ga", "N", "Ga", "N", "Ga", "N", "Ga", "N", "Ga", "Ga", "Ga", "Ga", "N", "N", "N", "N", "Ga", "N", "N", "Ga", "N", "Ga", "N", "Ga", "N", "Li", "Ga", "Ga", "Ga", "Ga", "N", "N", "N", "Ga", "N", "Ga", "N", "Ga", "N", "N", "Li", "Li", "Li", "Li", "Li", "Li", "Li", "Li", "Ga", "Li", "Li", "Li", "Li", "Li", "Li", "Li", "Li", "Li", "Li", "Li", "Li", "Li", "Li", "Li", "Li", "Li", "Li", "Li", "Li", "Li", "Li", "Li", "Li"], "cartesian_positions_angstrom": [[-2.64, 2.678, -14.676], [0.456, 2.926, -14.57], [-5.704, 3.368, -14.51], [-5.584, 8.38, -14.391], [2.291, 5.386, -13.623], [-7.225, 6.141, -13.594], [-3.3, 5.533, -13.615], [-0.74, 5.092, -12.913], [1.36, 3.356, -12.257], [-2.398, 5.643, -11.938], [-1.565, 7.307, -11.824], [-1.085, 2.262, -11.792], [-3.109, 3.856, -11.58], [-4.067, 6.792, -11.579], [-5.811, 8.942, -11.575], [-6.456, 4.096, -11.187], [-8.029, 6.392, -10.555], [-4.678, 8.196, -10.266], [-1.648, 5.153, -10.182], [-1.65, 3.207, -10.186], [-4.762, 3.262, -10.183], [1.584, 5.113, -10.184], [1.608, 3.129, -10.156], [-4.727, 5.06, -9.6], [-0.032, 0.621, -9.293], [-0.034, 5.782, -9.285], [-8.007, 4.636, -9.226], [-6.406, 5.765, -9.233], [-6.292, 7.709, -9.248], [-0.088, 2.582, -9.214], [-3.157, 2.531, -9.206], [-3.159, 7.728, -9.158], [-3.117, 5.806, -9.05], [3.133, 5.218, -7.394], [-6.35, 8.43, -7.429], [-0.014, 5.174, -7.387], [-0.011, 3.223, -7.387], [-3.2, 3.198, -7.363], [-3.181, 8.439, -7.358], [-6.384, 5.206, -7.283], [-3.145, 5.146, -7.227], [-8.002, 5.84, -6.463], [1.569, 5.821, -6.456], [-4.778, 5.834, -6.418], [-7.966, 7.803, -6.471], [-1.564, 5.824, -6.408], [-4.784, 7.798, -6.432], [-1.593, 2.58, -6.432], [-1.592, 7.775, -6.417], [-1.583, 5.184, -4.566], [-1.596, 3.232, -4.608], [1.592, 5.189, -4.596], [1.597, 3.232, -4.627], [-4.785, 5.19, -4.566], [-4.783, 3.239, -4.601], [-7.979, 5.201, -4.594], [-4.783, 8.438, -4.611], [-3.188, 2.599, -3.682], [0.0, 5.836, -3.682], [0.0, 2.599, -3.682], [0.0, 0.642, -3.682], [-3.188, 7.792, -3.682], [-3.188, 5.836, -3.682], [-6.377, 7.792, -3.682], [-6.377, 5.836, -3.682], [0.0, 5.196, -1.841], [0.0, 3.239, -1.841], [0.0, 0.002, -1.841], [-6.377, 8.433, -1.841], [-3.188, 5.196, -1.841], [-3.188, 3.239, -1.841], [-6.377, 5.196, -1.841], [-3.188, 8.433, -1.841], [-1.594, 2.599, -0.92], [1.594, 5.836, -0.92], [1.594, 2.599, -0.92], [-7.971, 5.836, -0.92], [-4.783, 2.599, -0.92], [-1.594, 5.836, -0.92], [-4.783, 7.792, -0.92], [-4.783, 5.836, -0.92], [1.594, 5.196, 0.92], [1.594, 3.239, 0.92], [-7.971, 5.196, 0.92], [-4.783, 8.433, 0.92], [-1.594, 5.196, 0.92], [-1.594, 3.239, 0.92], [-4.783, 5.196, 0.92], [-4.783, 3.239, 0.92], [0.0, 2.599, 1.841], [0.0, 0.642, 1.841], [-6.377, 7.792, 1.841], [-6.377, 5.836, 1.841], [-3.188, 2.599, 1.841], [0.0, 5.836, 1.841], [-3.188, 7.792, 1.841], [-3.188, 5.836, 1.841], [0.0, 0.002, 3.682], [-6.377, 8.433, 3.682], [-6.377, 5.196, 3.682], [-3.188, 8.433, 3.682], [0.0, 5.196, 3.682], [0.0, 3.239, 3.682], [-3.188, 5.196, 3.682], [-3.188, 3.239, 3.682], [1.596, 2.591, 4.581], [-7.97, 5.829, 4.614], [-4.785, 7.801, 4.609], [-4.781, 5.845, 4.602], [-1.597, 2.594, 4.574], [1.593, 5.834, 4.6], [-4.777, 2.6, 4.586], [-1.598, 5.84, 4.603], [1.579, 5.189, 6.426], [-1.604, 5.194, 6.428], [-4.769, 5.22, 6.428], [-7.964, 5.197, 6.455], [-1.603, 3.238, 6.41], [1.579, 3.234, 6.426], [-4.749, 3.259, 6.435], [-4.783, 8.43, 6.488], [-0.023, 2.564, 7.292], [-0.017, 5.831, 7.344], [-0.013, 0.61, 7.366], [-3.127, 7.817, 7.334], [-6.354, 5.861, 7.37], [-3.158, 2.584, 7.342], [-3.189, 5.846, 7.388], [-6.434, 7.831, 7.384], [-0.054, 3.217, 9.093], [-4.742, 7.275, 9.092], [-0.034, 5.158, 9.161], [-6.313, 5.158, 9.172], [3.129, 5.182, 9.216], [-3.181, 5.148, 9.215], [-3.168, 8.411, 9.23], [-3.113, 3.207, 9.219], [-6.395, 8.397, 9.335], [-1.544, 7.782, 10.037], [-7.934, 5.788, 10.135], [1.446, 2.587, 10.099], [1.518, 5.777, 10.15], [-1.513, 2.508, 10.181], [-1.612, 5.826, 10.201], [-4.757, 5.727, 10.225], [-4.715, 9.036, 10.462], [-6.074, 6.934, 10.986], [-3.406, 6.71, 11.241], [-0.077, 6.087, 11.526], [-2.096, 4.571, 11.748], [-5.157, 4.662, 11.821], [2.012, 4.818, 11.79], [-8.234, 5.986, 12.057], [-0.017, 3.068, 12.401], [-1.982, 2.53, 13.832], [-1.765, 7.78, 13.681], [-4.788, 8.185, 13.786], [1.84, 2.898, 14.072], [-0.212, 5.006, 14.398], [-6.33, 5.434, 14.658], [-3.356, 5.309, 14.626], [-0.014, 0.47, 14.575], [-0.163, 2.768, 16.359], [1.494, 5.326, 17.149], [-1.698, 5.319, 17.243], [-4.792, 5.301, 17.362], [-7.998, 5.344, 17.21], [-3.406, 2.634, 16.373], [-6.482, 2.744, 16.469], [-9.568, 2.787, 16.584], [-1.839, 2.79, 18.958], [-3.176, 0.12, 19.888], [-3.166, 5.423, 20.064], [-6.498, 5.281, 19.912], [1.306, 2.641, 18.973], [-4.952, 2.725, 19.085], [-8.134, 2.636, 19.18], [-0.099, -0.063, 19.799]]}, "structure_relaxed_in_r2scan": {"lattice_angstrom": [[3.188, 5.194, 0.0], [-9.565, 5.194, 0.0], [-1.134, -5.532, 36.015]], "species": ["Li", "Li", "Li", "Li", "Li", "Li", "Li", "Li", "Ga", "N", "Li", "Li", "Li", "Li", "Li", "Li", "Li", "N", "Ga", "N", "N", "Ga", "N", "Ga", "N", "N", "Li", "N", "Ga", "Ga", "Ga", "Ga", "N", "Ga", "N", "Ga", "N", "N", "N", "Ga", "Ga", "N", "N", "N", "Ga", "N", "Ga", "Ga", "Ga", "Ga", "N", "Ga", "N", "Ga", "N", "Ga", "N", "Ga", "N", "Ga", "N", "Ga", "N", "Ga", "N", "Ga", "N", "Ga", "N", "Ga", "N", "Ga", "N", "Ga", "N", "Ga", "N", "Ga", "N", "Ga", "N", "Ga", "N", "Ga", "N", "Ga", "N", "Ga", "N", "Ga", "N", "Ga", "N", "Ga", "N", "Ga", "N", "Ga", "N", "Ga", "N", "Ga", "N", "Ga", "N", "Ga", "N", "Ga", "N", "Ga", "N", "Ga", "N", "Ga", "Ga", "Ga", "Ga", "N", "N", "N", "N", "Ga", "N", "N", "Ga", "N", "Ga", "N", "Ga", "N", "Li", "Ga", "Ga", "Ga", "Ga", "N", "N", "N", "Ga", "N", "Ga", "N", "Ga", "N", "N", "Li", "Li", "Li", "Li", "Li", "Li", "Li", "Li", "Ga", "Li", "Li", "Li", "Li", "Li", "Li", "Li", "Li", "Li", "Li", "Li", "Li", "Li", "Li", "Li", "Li", "Li", "Li", "Li", "Li", "Li", "Li", "Li", "Li"], "cartesian_positions_angstrom": [[-2.711, 2.662, -14.68], [0.446, 2.942, -14.586], [-5.705, 3.413, -14.444], [-5.592, 8.381, -14.314], [2.21, 5.419, -13.577], [-7.193, 6.088, -13.588], [-3.306, 5.554, -13.598], [-0.81, 5.126, -12.956], [1.417, 3.331, -12.234], [-2.431, 5.658, -11.903], [-1.616, 7.339, -11.872], [-1.115, 2.275, -11.786], [-3.117, 3.867, -11.63], [-4.166, 6.848, -11.686], [-5.771, 9.032, -11.567], [-6.458, 4.087, -11.22], [-8.017, 6.408, -10.573], [-4.683, 8.229, -10.243], [-1.657, 5.177, -10.192], [-1.639, 3.228, -10.162], [-4.761, 3.264, -10.169], [1.588, 5.145, -10.235], [1.608, 3.145, -10.12], [-4.719, 5.094, -9.69], [-0.032, 0.633, -9.272], [-0.035, 5.8, -9.271], [-7.997, 4.664, -9.224], [-6.391, 5.784, -9.21], [-6.293, 7.729, -9.251], [-0.078, 2.595, -9.214], [-3.159, 2.549, -9.222], [-3.155, 7.738, -9.179], [-3.126, 5.819, -9.037], [3.131, 5.228, -7.409], [-6.349, 8.442, -7.405], [-0.015, 5.186, -7.406], [-0.01, 3.235, -7.367], [-3.197, 3.208, -7.349], [-3.182, 8.448, -7.348], [-6.37, 5.216, -7.304], [-3.152, 5.157, -7.242], [-7.995, 5.844, -6.46], [1.569, 5.827, -6.451], [-4.777, 5.843, -6.404], [-7.964, 7.807, -6.476], [-1.566, 5.83, -6.405], [-4.781, 7.804, -6.435], [-1.594, 2.586, -6.438], [-1.593, 7.781, -6.425], [-1.583, 5.187, -4.578], [-1.595, 3.233, -4.598], [1.591, 5.19, -4.606], [1.598, 3.234, -4.618], [-4.785, 5.192, -4.574], [-4.783, 3.239, -4.593], [-7.978, 5.204, -4.607], [-4.782, 8.441, -4.599], [-3.188, 2.599, -3.682], [0.0, 5.836, -3.682], [0.0, 2.599, -3.682], [0.0, 0.642, -3.682], [-3.188, 7.792, -3.682], [-3.188, 5.836, -3.682], [-6.377, 7.792, -3.682], [-6.377, 5.836, -3.682], [0.0, 5.196, -1.841], [0.0, 3.239, -1.841], [0.0, 0.002, -1.841], [-6.377, 8.433, -1.841], [-3.188, 5.196, -1.841], [-3.188, 3.239, -1.841], [-6.377, 5.196, -1.841], [-3.188, 8.433, -1.841], [-1.594, 2.599, -0.92], [1.594, 5.836, -0.92], [1.594, 2.599, -0.92], [-7.971, 5.836, -0.92], [-4.783, 2.599, -0.92], [-1.594, 5.836, -0.92], [-4.783, 7.792, -0.92], [-4.783, 5.836, -0.92], [1.594, 5.196, 0.92], [1.594, 3.239, 0.92], [-7.971, 5.196, 0.92], [-4.783, 8.433, 0.92], [-1.594, 5.196, 0.92], [-1.594, 3.239, 0.92], [-4.783, 5.196, 0.92], [-4.783, 3.239, 0.92], [0.0, 2.599, 1.841], [0.0, 0.642, 1.841], [-6.377, 7.792, 1.841], [-6.377, 5.836, 1.841], [-3.188, 2.599, 1.841], [0.0, 5.836, 1.841], [-3.188, 7.792, 1.841], [-3.188, 5.836, 1.841], [0.0, 0.002, 3.682], [-6.377, 8.433, 3.682], [-6.377, 5.196, 3.682], [-3.188, 8.433, 3.682], [0.0, 5.196, 3.682], [0.0, 3.239, 3.682], [-3.188, 5.196, 3.682], [-3.188, 3.239, 3.682], [1.598, 2.59, 4.593], [-7.97, 5.828, 4.604], [-4.784, 7.8, 4.622], [-4.78, 5.844, 4.591], [-1.599, 2.594, 4.588], [1.593, 5.834, 4.589], [-4.778, 2.599, 4.599], [-1.598, 5.838, 4.593], [1.577, 5.188, 6.432], [-1.607, 5.192, 6.436], [-4.768, 5.217, 6.434], [-7.962, 5.195, 6.462], [-1.608, 3.237, 6.409], [1.582, 3.234, 6.42], [-4.749, 3.257, 6.427], [-4.78, 8.43, 6.479], [-0.023, 2.568, 7.305], [-0.018, 5.832, 7.334], [-0.014, 0.614, 7.348], [-3.121, 7.82, 7.356], [-6.353, 5.864, 7.356], [-3.167, 2.586, 7.37], [-3.19, 5.848, 7.377], [-6.431, 7.832, 7.4], [-0.045, 3.216, 9.091], [-4.739, 7.289, 9.119], [-0.044, 5.162, 9.173], [-6.304, 5.162, 9.186], [3.128, 5.181, 9.216], [-3.177, 5.152, 9.233], [-3.161, 8.421, 9.208], [-3.125, 3.205, 9.219], [-6.4, 8.397, 9.318], [-1.559, 7.814, 10.131], [-7.943, 5.779, 10.111], [1.456, 2.568, 10.106], [1.519, 5.779, 10.134], [-1.517, 2.518, 10.177], [-1.608, 5.817, 10.196], [-4.753, 5.741, 10.227], [-4.704, 9.037, 10.481], [-6.054, 6.916, 11.07], [-3.394, 6.667, 11.316], [-0.084, 6.152, 11.523], [-2.057, 4.563, 11.757], [-5.084, 4.671, 11.853], [1.998, 4.788, 11.753], [-8.201, 5.933, 12.051], [-0.027, 3.004, 12.375], [-1.999, 2.552, 13.836], [-1.771, 7.778, 13.673], [-4.722, 8.141, 13.832], [1.909, 2.854, 13.962], [-0.196, 4.973, 14.383], [-6.283, 5.431, 14.609], [-3.336, 5.306, 14.608], [-0.009, 0.443, 14.501], [-0.129, 2.744, 16.247], [1.461, 5.361, 17.02], [-1.687, 5.318, 17.108], [-4.827, 5.291, 17.298], [-8.01, 5.311, 17.066], [-3.414, 2.666, 16.326], [-6.483, 2.74, 16.481], [-9.574, 2.799, 16.53], [-1.837, 2.845, 18.775], [-3.157, 0.158, 19.766], [-3.191, 5.435, 19.923], [-6.583, 5.222, 19.728], [1.281, 2.617, 18.818], [-4.972, 2.698, 19.034], [-8.163, 2.6, 19.102], [-0.126, -0.042, 19.597]]}}], "notes_on_the_results": {"notes": ["in cells 1 and 2 one or more of the contact's atoms have at least four N neighbours, as in their nitride, which the mixed layer's thickness can miss; the barrier is that of this reacted interface", "in cell 1 none of the contact's atoms is clear of the semiconductor's, so the Fermi level is the reacted layer's, which needn't be a metal", "in all of its cells the two crystals have mixed, so the interface isn't abrupt: the barrier there is that of the mixed layer found, and not of the contact's own crystal and face, and the interface energy includes the heat of that reaction, as far as this thin cell and short search let it go", "the search could add or remove atoms at the chemical potentials given, as if from a reservoir, and the interface energy includes what that gained; had the two crystals been their only source, with pure elements left over, the same cells would give 0.00 J/m², or less if those elements reacted in turn", "in cell 3 the thin contact has sheared, changed its structure or lost its order, as most atoms in its middle have left its crystal's sites, and the interface energy includes what that gained"]}, "run_times": ["structure search with the learned potential PET-MAD, 3 runs (82 to 178 atoms): 368 to 607 s each on 16 vCPUs (AMD EPYC, Intel Xeon).", "r²SCAN relaxation in our DFT code, 3 runs (82 to 178 atoms): 81 to 258 s each on 16 vCPUs (AMD EPYC).", "r²SCAN single point in our DFT code (82 atoms): 291 s on 16 vCPUs (AMD EPYC).", "r²SCAN single point in our DFT code, 2 runs (128 to 178 atoms): 106 to 227 s each on 16 vCPUs (AMD EPYC)."]}